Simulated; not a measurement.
{"series": "Selective deposition: each precursor on TiN(111), with a full layer of O in the places of the next N, and H on one O in three", "what_changes": "the precursor", "about": "These values are gathered from the members' own records, and the series may have further members that aren't given here. A pair of members is compared in the methods that have both. The methods disagree on it if two put it in opposite orders, each by more than any stated margin, and it's otherwise too close to tell if one is within that margin. Signs are counted likewise. A percentage is null where the mean size is within the margin. Agreement between methods doesn't show that they're right.", "quantities": [{"quantity": "the whole molecule's adsorption energy, in eV"}, {"quantity": "the energy of the fastest reaction's top, from the reactants, in eV", "methods_and_checks": ["Plane-wave PAW DFT on slabs in the DFT code. Learned potentials proposed the structures, r²SCAN+rVV10 converged them, and any other method is a single point on those. Energies have no zero-point terms. The fastest of the searched reactions is taken for each member, by transition-state theory at 250 °C and 10 Pa, so its sort can change along the series. No rate can exceed the gas's collisions with a site. A star marks what is bound to the surface, and an amorphous face is one small patch, whose sites may not be typical. A product can fall back until its by-product leaves, or until a further step uses it up, which is assumed to take a second. An H atom that splits off an arriving molecule on a metal is assumed not to return. This method's transition states missed our check against measurements: r²SCAN+rVV10 put 18 of 19, mostly of small molecules on silicon and metals, lower against the gas than experiments do, and was off by 0.38 eV on average (76% of their mean size, or 3.7 decades in a rate at 250 °C), and rev-vdW-DF2 by 0.30 eV (59%). A second check judged r²SCAN+rVV10's mean errors by pass marks that we fixed beforehand. Its measurements are mostly of small molecules, and its desorptions mostly of weakly bound ones, near 200 K. The 55 free-energy barriers to desorption from metals were 22% off, mostly too high, which passes, but is no better than guessing one value for all (rev-vdW-DF2 was 30% off, mostly too low, and misses). Without Au and Ag r²SCAN+rVV10's error is 32%, which would miss. The 31 on bare oxides and graphite were 18% off, which passes (rev-vdW-DF2 was 29% off, and misses). The 20 prefactors of desorption were 1.5 decades off, mostly too high, which only just passes, but is no better than guessing one value for all. The 16 free-energy barriers to a first reaction on metals were 26% off, mostly too low, which misses (rev-vdW-DF2 was 26% off, mostly too low, and misses). The 14 free-energy barriers to a layer's decomposition on metals were 51% off, mostly too high, which misses, and is no better than guessing one value for all (rev-vdW-DF2 was 50% off, and misses). The worst was four times too high, in a perfect layer that left its fragments no free site, and 3 more layers gave no value. The 10 chances that a precursor reacts at a collision were 4.2 decades off, too high in 8, which misses, and is no better than guessing one value for all (rev-vdW-DF2 was 4.0 decades off, too high in 8, and misses). About half of those references are our estimates from the dose that saturates a face, whereas the calculation is for its best site. The 12 chances that H₂ or CH₄ reacts at a collision with a metal were 1.6 decades off, too high in 12, which passes (rev-vdW-DF2 was 1.0 decades off, too high in 10, and passes). The 43 full layers' densities were 27% off, which misses. On metals the outcome was right for 42 of 43 molecules that react on heating, and 18 of 27 that leave whole, which misses. Another 5 of its slowest cases hadn't ended. No rate was checked for a precursor of Mo, Ru or Hf, on a native oxide, or for any precursor on a layer. These are calculated steps on ideal slabs, and no forecast of whether or where a film grows, even where the methods agree. A rule that we built on such steps called 22 of 50 published cases of selective deposition rightly (44%), where always saying “no selectivity” gets 25. Our oxidised TiN ends in a closed, ordered layer, in which each O is bonded to three Ti, with no terminal OH or open Ti. In r²SCAN+rVV10 at 250 °C, eight inhibitors reacted 3 to 26 decades more slowly on it than on our amorphous TiO₂, so a real, disordered oxide on TiN may be far more reactive."], "members": [{"member": "AlMe₃ [trimethylaluminium]", "note": "O–H* + AlMe₃ → O–AlMe₂* + CH₄.", "r²SCAN+rVV10": -1.49, "rev-vdW-DF2": -1.28, "optB88-vdW": -1.41}, {"member": "CoCp(CO)₂ [dicarbonyl(cyclopentadienyl)cobalt]", "note": "O–H* + CoCp(CO)₂ → O–Co(CO)₂* + CpH. Its top is the highest structure on the lowest way through all that DFT's search calculated, and may be no true saddle. In r²SCAN+rVV10 its products lie 0.47 eV above that top, which can matter more to its rate.", "r²SCAN+rVV10": 0.19, "rev-vdW-DF2": 0.35, "optB88-vdW": 0.11}, {"member": "Hf(MeCp)₂Me(OMe) [methoxo(methyl)bis(methylcyclopentadienyl)hafnium]", "note": "O–H* + Hf(MeCp)₂Me(OMe) → O–Hf(MeCp)₂(OMe)* + CH₄. Another proposed path, which might be lower, came to nothing in DFT. Its cell is the wider one.", "r²SCAN+rVV10": -0.27, "rev-vdW-DF2": -0.15}, {"member": "Hf(MeCp)₂Me₂ [dimethylbis(methylcyclopentadienyl)hafnium]", "note": "O–H* + Hf(MeCp)₂Me₂ → O–Hf(MeCp)₂Me* + CH₄. Its saddle is that of one stage of the reaction, and wasn't joined to the reactants and the product, so a higher one may lie on the way. Its cell is the wider one.", "r²SCAN+rVV10": -0.36, "optB88-vdW": -0.45}, {"member": "Hf(NEtMe)₄ [tetrakis(ethylmethylamido)hafnium]", "note": "O–H* + Hf(NEtMe)₄ → O–Hf(NEtMe)₃* + HNEtMe, with further changes of bonds. A path with no barrier was found. Bonds other than its own changed too, and the energies include that. Its cell is the wider one."}, {"member": "Hf(NMe₂)₄ [tetrakis(dimethylamido)hafnium]", "note": "O–H* + Hf(NMe₂)₄ → O–Hf(NMe₂)₃* + HNMe₂, with further changes of bonds. A path with no barrier was found. Bonds other than its own changed too, and the energies include that. The search for poses also met a reacted state (Hf(NMe₂)₄ → HfC₈H₂₄N₄(H₂)*, with what it took from the face in brackets) at about -3.7 eV in r²SCAN+rVV10, below the bound molecule and every product on the surface that is given. No path to it is given, so the molecule may be held more firmly than these values and rates suggest."}, {"member": "Hf(NO₃)₄ [tetrakis(nitrato)hafnium]", "note": "O–H* + Hf(NO₃)₄ → O–Hf(NO₃)₃* + HNO₃. Another proposed path, which might be lower, came to nothing in DFT. The face has rearranged under the bound molecule, in that 3 of its Ti–N bonds parted. The binding includes that, and no barrier to it was searched for.", "r²SCAN+rVV10": -0.67, "rev-vdW-DF2": -0.32, "optB88-vdW": -0.68}, {"member": "Hf(OtBu)₄ [tetrakis(tert-butoxo)hafnium]", "note": "O–H* + Hf(OtBu)₄ → O–Hf(OtBu)₃* + tBuOH. The path rises to its products with no saddle. Its cell is the wider one. The search for poses also met a reacted state (Hf(OtBu)₄ → HfC₁₆H₃₆O₄(H₂)*, with what it took from the face in brackets) at about -2.3 eV in r²SCAN+rVV10, below the bound molecule and every product on the surface that is given. No path to it is given, so the molecule may be held more firmly than these values and rates suggest."}, {"member": "HfCl₄ [hafnium tetrachloride]", "note": "O–H* + HfCl₄ → O–HfCl₃* + HCl. Its saddle is DFT's version of a proposed path's top, and wasn't joined to the reactants and the product, so a higher one may lie on the way. One of the face's protons moved to, or well towards, another atom under the bound molecule. The binding includes that, and no barrier to it was searched for.", "r²SCAN+rVV10": -0.6, "rev-vdW-DF2": -0.42, "optB88-vdW": -0.61}, {"member": "HfCp(NMe₂)₃ [(cyclopentadienyl)tris(dimethylamido)hafnium]", "note": "O–H* + HfCp(NMe₂)₃ → O–Hf(C₅H₅)(NMe₂)₂* + HNMe₂, with further changes of bonds. A path with no barrier was found. Bonds other than its own changed too, and the energies include that. The bound molecule comes within 2.4 Å of its periodic image, so its energy includes that contact."}, {"member": "HfCp(OMe)₃ [(cyclopentadienyl)trimethoxohafnium]", "note": "O–H* + HfCp(OMe)₃ → O–Hf(C₅H₅)(OMe)₂* + MeOH, with further changes of bonds. A path with no barrier was found. Bonds other than its own changed too, and the energies include that. The bound molecule comes within 3.0 Å of its periodic image, so its energy includes that contact."}, {"member": "HfCpCl₃ [trichloro(cyclopentadienyl)hafnium]", "note": "O–H* + HfCpCl₃ → O–Hf(C₅H₅)Cl₂* + HCl. Another proposed path, which might be lower, came to nothing in DFT.", "r²SCAN+rVV10": -0.09, "rev-vdW-DF2": 0.06, "optB88-vdW": -0.19}, {"member": "HfCp₂Cl₂ [dichlorobis(cyclopentadienyl)hafnium]", "note": "O–H* + HfCp₂Cl₂ → O–Hf(C₅H₅)₂Cl* + HCl. Another proposed path, which might be lower, came to nothing in DFT.", "r²SCAN+rVV10": 0.42, "rev-vdW-DF2": 0.57, "optB88-vdW": 0.28}, {"member": "HfI₄ [hafnium tetraiodide]", "note": "O–H* + HfI₄ → O–HfI₃* + HI.", "r²SCAN+rVV10": -0.74, "rev-vdW-DF2": -0.61, "optB88-vdW": -0.84}, {"member": "Mo(CO)₆ [hexacarbonylmolybdenum]", "note": "Mo(CO)₆ → Mo(CO)₅* + CO. Its saddle is very loose, or another motion's.", "r²SCAN+rVV10": 0.8, "rev-vdW-DF2": 0.92, "optB88-vdW": 0.66}, {"member": "Mo(C₆H₆)₂ [bis(benzene)molybdenum]", "note": "Mo(C₆H₆)₂ → Mo(C₆H₆)* + C₆H₆. ", "r²SCAN+rVV10": 0.76, "rev-vdW-DF2": 0.85, "optB88-vdW": 0.56}, {"member": "Mo(MeCp)(CO)₂(NO) [dicarbonyl(methylcyclopentadienyl)(nitrosyl)molybdenum]", "note": "O–H* + Mo(MeCp)(CO)₂(NO) → O–Mo(CO)₂(NO)* + MeCpH.", "r²SCAN+rVV10": 0.54, "rev-vdW-DF2": 0.69, "optB88-vdW": 0.35}, {"member": "Mo(NMe₂)₄ [tetrakis(dimethylamido)molybdenum]", "note": "O–H* + Mo(NMe₂)₄ → O–Mo(NMe₂)₃* + HNMe₂. Its top is no saddle, but a structure on the way that stands in for one, so it's rough. The search for poses also met a reacted state (Mo(NMe₂)₄ → MoC₈H₂₄N₄(H₃)*, with what it took from the face in brackets) at about -2.2 eV in r²SCAN+rVV10, below the bound molecule and every product on the surface that is given. No path to it is given, so the molecule may be held more firmly than these values and rates suggest.", "r²SCAN+rVV10": -1.08, "rev-vdW-DF2": -0.85, "optB88-vdW": -1.25}, {"member": "Mo(NtBu)₂(NMe₂)₂ [bis(tert-butylimido)bis(dimethylamido)molybdenum]", "note": "O–H* + Mo(NtBu)₂(NMe₂)₂ → O–Mo(NtBu)₂(NMe₂)* + HNMe₂, with further changes of bonds. A path with no barrier was found. Bonds other than its own changed too, and the energies include that. Its cell is the wider one. No result was reached for addition of the face's O–H to its tert-butylimido ligand, which might be fast."}, {"member": "Mo(PhEt)₂ [bis(ethylbenzene)molybdenum]", "note": "Mo(PhEt)₂ → MoC₈H₁₀(H)* + C₈H₁₀*, with what it took from the face in brackets, in which further bonds part too. Bonds other than its own changed too, and the energies include that. Its cell is the wider one.", "r²SCAN+rVV10": 0.75, "optB88-vdW": 0.5}, {"member": "Mo(cht)(CO)₃ [tricarbonyl(cycloheptatriene)molybdenum]", "note": "Mo(cht)(CO)₃ → Mo(cht)(CO)₂* + CO. Another reaction is quicker, but mostly turns back (O–H* + Mo(cht)(CO)₃ → O–Mo(CO)₃(cht·H)*). The loss of its triene wasn't among the sorts that were searched, and might be faster than any that is given.", "r²SCAN+rVV10": 0.64, "rev-vdW-DF2": 0.86, "optB88-vdW": 0.53}, {"member": "MoCp₂H₂ [bis(cyclopentadienyl)dihydridomolybdenum]", "note": "O–H* + MoCp₂H₂ → O–MoH(C₅H₅)₂* + H₂. Its top is no saddle, but a structure on the way that stands in for one, so it's rough. In r²SCAN+rVV10 its products lie 0.56 eV above that top, which can matter more to its rate.", "r²SCAN+rVV10": 0.15, "optB88-vdW": -0.12}, {"member": "MoF₆ [molybdenum hexafluoride]", "note": "O–H* + MoF₆ → O–MoF₅* + HF. The face has rearranged under the bound molecule, in that 3 of its Ti–N and 1 of its O–H bonds parted. The binding includes that, and no barrier to it was searched for.", "rev-vdW-DF2": -0.45, "optB88-vdW": -0.65}, {"member": "MoOCl₄ [tetrachlorooxomolybdenum]", "note": "O–H* + MoOCl₄ → O–MoOCl₃* + HCl. Another proposed path, which might be lower, came to nothing in DFT. In r²SCAN+rVV10 its products lie 0.23 eV above that top, which can matter more to its rate. The bound molecule is an ion, with a Bader charge of -0.7 e and no bond to the face. Its periodic images repel it, so a lone one would bind more strongly.", "rev-vdW-DF2": -0.9, "optB88-vdW": -1.16}, {"member": "MoOF₄ [tetrafluorooxomolybdenum]", "note": "O–H* + MoOF₄ → O–MoOF₃* + HF. In r²SCAN+rVV10 its products lie 0.51 eV above that top, which can matter more to its rate. The bound molecule is an ion, with a Bader charge of -0.7 e and no bond to the face. Its periodic images repel it, so a lone one would bind more strongly.", "r²SCAN+rVV10": -1.35, "optB88-vdW": -1.15}, {"member": "MoO₂(acac)₂ [bis(acetylacetonato)dioxomolybdenum]", "note": "O–H* + MoO₂(acac)₂ → O–MoO₂(acac)* + Hacac. Its cell is the wider one. The face has rearranged under the bound molecule, in that 3 of its Ti–N bonds parted. The binding includes that, and no barrier to it was searched for.", "r²SCAN+rVV10": -0.08, "rev-vdW-DF2": 0.14}, {"member": "MoO₂Br₂ [dibromodioxomolybdenum]", "note": "O–H* + MoO₂Br₂ → O–MoO₂Br* + HBr. Another reaction is quicker, but mostly turns back (O–H* + MoO₂Br₂ → O–MoOBr₂(OH)*). The bound molecule is an ion, with a Bader charge of -0.5 e and no bond to the face. Its periodic images repel it, so a lone one would bind more strongly.", "r²SCAN+rVV10": -0.22, "rev-vdW-DF2": -0.08, "optB88-vdW": -0.26}, {"member": "MoO₂Cl₂ [dichlorodioxomolybdenum]", "note": "O–H* + MoO₂Cl₂ → O–MoO₂Cl* + HCl. Another reaction is quicker, but mostly turns back (O–H* + MoO₂Cl₂ → O–MoOCl₂(OH)*). The bound molecule is an ion, with a Bader charge of -0.5 e and no bond to the face. Its periodic images repel it, so a lone one would bind more strongly.", "r²SCAN+rVV10": -0.33, "rev-vdW-DF2": -0.19, "optB88-vdW": -0.36}, {"member": "Ru(EtCp)₂ [bis(ethylcyclopentadienyl)ruthenium]", "note": "O–H* + Ru(EtCp)₂ → O–Ru(EtCp)* + EtCpH. A stretch of its way has no located saddle, and a higher one may lie there. One of its bonds parts where no saddle was located, so its saddle is that of another stage. The bound molecule comes within 2.5 Å of its periodic image, so its energy includes that contact.", "rev-vdW-DF2": 1.05, "optB88-vdW": 0.56}, {"member": "Ru(chd)(CO)₃ [tricarbonyl(1,3-cyclohexadiene)ruthenium]", "note": "Ru(chd)(CO)₃ → Ru(chd)(CO)₂* + CO.", "r²SCAN+rVV10": 0.82, "rev-vdW-DF2": 0.92, "optB88-vdW": 0.61}, {"member": "Ru(cymene)(chd) [(1,3-cyclohexadiene)(p-cymene)ruthenium]", "note": "Ru(cymene)(chd) → Ru(cymene)* + chd, with further changes of bonds. Bonds other than its own changed too, and the energies include that. Another reaction is quicker, but mostly turns back (O–H* + Ru(cymene)(chd) → O–Ru(cymene)(chd·H)*). The bound molecule comes within 2.5 Å of its periodic image, so its energy includes that contact.", "r²SCAN+rVV10": 0.63, "rev-vdW-DF2": 0.74, "optB88-vdW": 0.29}, {"member": "RuCp₂ [bis(cyclopentadienyl)ruthenium]", "note": "O–H* + RuCp₂ → O–Ru(C₅H₅)* + CpH.", "r²SCAN+rVV10": 1.44, "rev-vdW-DF2": 1.51, "optB88-vdW": 1.16}, {"member": "TiCl₄ [titanium tetrachloride]", "note": "O–H* + TiCl₄ → O–TiCl₃* + HCl.", "r²SCAN+rVV10": -0.36, "optB88-vdW": -0.44}, {"member": "WCl₅ [tungsten pentachloride]", "note": "O–H* + WCl₅ → O–WCl₄* + HCl. Its top is the highest structure on the lowest way through all that DFT's search calculated, and may be no true saddle. One of the face's protons moved to, or well towards, another atom under the bound molecule. The binding includes that, and no barrier to it was searched for. The bound molecule is an ion, with a Bader charge of -0.6 e and no bond to the face. Its periodic images repel it, so a lone one would bind more strongly.", "r²SCAN+rVV10": -0.65, "rev-vdW-DF2": -0.25, "optB88-vdW": -0.52}, {"member": "WF₆ [tungsten hexafluoride]", "note": "O–H* + WF₆ → O–WF₅* + HF. The bound molecule is an ion, with a Bader charge of -0.5 e and no bond to the face. Its periodic images repel it, so a lone one would bind more strongly.", "rev-vdW-DF2": 0.04, "optB88-vdW": -0.17}, {"member": "Zr(NMe₂)₄ [tetrakis(dimethylamido)zirconium]", "note": "O–H* + Zr(NMe₂)₄ → O–Zr(NMe₂)₃* + HNMe₂, with further changes of bonds. A path with no barrier was found. Bonds other than its own changed too, and the energies include that. The search for poses also met a reacted state (Zr(NMe₂)₄ → ZrC₈H₂₄N₄(H₂)*, with what it took from the face in brackets) at about -3.9 eV in r²SCAN+rVV10, below the bound molecule and every product on the surface that is given. No path to it is given, so the molecule may be held more firmly than these values and rates suggest."}]}, {"quantity": "the fastest reaction's barrier from the bound molecule, in eV"}, {"quantity": "the fastest reaction's effective free-energy barrier G at 250 °C and 10 Pa, in eV, such that its rate for a site is (kT/h) exp(−G/kT)"}]}